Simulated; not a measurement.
{"material": "amorphous Hf₇₉Y₂₁ oxynitride with 8% N", "nominal_atomic_percent": {"Hf": 27.99, "N": 5.17, "O": 59.4, "Y": 7.44}, "how_its_cells_were_made": "The learned potential PET-MAD-S 1.6 cooled 6 melts of about 97 atoms (starting temperature 4100 to 4500 K) at 97 to 270 K/ps, with its pressure corrected to DFT's, to 45% of their starting temperature, and then to 300 K in a few ps. VASP, in r²SCAN+rVV10 without spin, then relaxed each glass's atoms and volume at 0 K. Springs kept the hot anions from pairing. So fast a quench leaves more disorder than a real glass has, and the composition may really crystallise or unmix.", "cell": "Number 6 of 6. One cell's values scatter about the glass's.", "atoms_in_the_cell": {"Hf": 27, "N": 5, "O": 60, "Y": 9}, "structure": {"method": "A learned potential's quench, last relaxed in r²SCAN+rVV10 by our DFT code.", "cubic_cell_side_angstrom": 10.877, "positions_angstrom": {"Hf": [[4.56, 6.01, 9.26], [1.58, 7.95, 3.33], [4.31, 5.66, 1.73], [9.88, 9.51, 9.36], [2.69, 10.86, 4.93], [6.89, 3.26, 8.52], [1.69, 7.68, 0.31], [7.32, 6.45, 7.0], [10.39, 4.69, 1.57], [1.87, 5.88, 6.68], [9.77, 3.89, 6.74], [6.05, 10.68, 5.02], [4.05, 3.18, 6.76], [7.0, 0.24, 0.5], [8.76, 0.89, 6.26], [4.29, 7.69, 5.13], [1.18, 1.67, 2.55], [9.67, 5.92, 9.59], [9.61, 6.27, 4.35], [10.35, 8.9, 6.22], [2.32, 8.69, 8.09], [1.61, 4.28, 9.61], [6.77, 7.59, 2.75], [1.84, 4.71, 3.92], [1.45, 1.19, 7.76], [6.79, 8.06, 10.06], [8.61, 2.23, 3.27]], "N": [[1.05, 3.65, 2.31], [6.01, 7.21, 8.41], [2.27, 2.42, 9.2], [2.47, 6.59, 4.76], [8.78, 7.75, 9.42]], "O": [[1.28, 10.33, 3.53], [0.22, 0.5, 9.21], [6.63, 8.97, 1.26], [5.16, 2.14, 8.4], [6.4, 5.61, 2.54], [5.41, 6.76, 0.17], [10.87, 8.05, 4.51], [0.04, 2.14, 6.75], [0.92, 8.93, 9.7], [7.25, 2.1, 10.42], [9.12, 2.99, 1.4], [8.37, 5.18, 5.68], [3.01, 10.46, 8.8], [3.25, 4.86, 10.71], [5.08, 2.78, 5.16], [6.0, 4.35, 7.04], [4.71, 7.39, 2.92], [3.22, 1.3, 6.62], [0.15, 5.08, 5.49], [4.47, 9.71, 6.18], [6.2, 8.97, 4.13], [5.91, 4.42, 9.81], [5.2, 0.73, 1.13], [2.82, 1.61, 1.22], [6.02, 6.56, 5.39], [9.42, 10.15, 7.58], [6.71, 2.93, 2.98], [4.54, 0.31, 3.84], [8.65, 2.36, 7.96], [3.22, 9.04, 4.01], [4.98, 3.73, 1.27], [8.75, 2.77, 5.34], [0.75, 7.6, 7.33], [7.62, 0.79, 4.49], [8.69, 5.5, 0.33], [6.2, 9.94, 9.72], [3.0, 7.39, 9.56], [10.68, 3.74, 10.38], [3.2, 4.9, 8.07], [0.4, 8.49, 1.66], [2.89, 9.3, 0.84], [8.65, 7.64, 3.22], [1.44, 10.11, 6.58], [2.47, 1.82, 4.08], [0.5, 6.06, 10.75], [3.41, 7.36, 7.0], [8.43, 4.96, 8.21], [2.52, 6.69, 1.84], [9.66, 10.35, 5.09], [8.78, 10.55, 10.5], [8.83, 7.57, 6.23], [2.5, 4.06, 5.81], [0.32, 6.05, 3.02], [0.16, 0.61, 1.07], [8.22, 0.51, 2.03], [10.35, 1.38, 3.54], [0.36, 4.98, 8.09], [6.88, 0.26, 6.85], [9.01, 4.66, 3.19], [3.77, 4.54, 3.34]], "Y": [[4.23, 2.62, 10.53], [1.91, 0.13, 10.73], [10.0, 10.09, 2.84], [4.45, 2.36, 2.95], [9.67, 1.79, 10.48], [5.07, 10.8, 8.07], [7.14, 4.09, 1.06], [6.53, 4.4, 4.63], [4.48, 9.65, 2.15]]}}, "density": {"method": "The volume that VASP's r²SCAN+rVV10 gave after the learned potential's quench.", "known_error": "It was 4% from the measured density (root mean square) in 45 oxide glasses and dense films.", "g_per_cm3": 8.58}, "thermal_conductivity": {"method": "Calculated by the harmonic theory of Allen and Feldman, in r²SCAN+rVV10 without spin, by our plane-wave PAW DFT code. That relaxed the cell's atoms again at its volume, to 0.003 eV/Å, and found its force constants by perturbation theory, at 500 eV and Γ. They were interpolated to 4×4×4 wavevectors, with the long-ranged forces of the Born charges. A mode's diffusivity sums its couplings to the others by the heat flux, and we gave that sum's delta function a Gaussian's standard deviation of 1 meV, which is four spacings of the lower half of the modes. The modes have Bose–Einstein statistics, and the structure is frozen at every temperature. Anharmonicity, the long free paths of sound waves, any electrons' heat and a film's interfaces are left out.", "known_error": "It usually reads low, and it failed its check on films. For about 55 bulk oxide glasses at room temperature, it gave a median 0.8 of the measured value, and 0.65 to 1.1 for eight in ten. About a quarter of those were measured as diffusivities, which we multiplied by our own heat capacities. For 19 oxide and nitride films the median was 0.8 too, but that range was 0.5 to 1.6, and it predicted the changes between one laboratory's films no better than assuming none. In–Zn and In–Ga–Zn oxides read 0.45 to 0.75, and no oxide of Hf or Zr could be checked. Other temperatures are nearly unchecked, and the cold values can be much lower still, as Si₃N₄'s was at 100 K.", "at_300_k_w_per_m_k": 0.882, "along_x_y_and_z_at_300_k_w_per_m_k": [0.867, 0.875, 0.903], "by_temperature_w_per_m_k": {"100 K": 0.443, "150 K": 0.611, "200 K": 0.734, "250 K": 0.821, "300 K": 0.882, "400 K": 0.958, "500 K": 1.0, "600 K": 1.02}}, "dielectric_response": {"method": "Perturbation theory in r²SCAN+rVV10 by our DFT code, on a shifted 2×2×2 mesh, with the ions' part from the harmonic modes at Γ. One soft mode can dominate that part in a cell.", "known_error": "These weren't themselves checked against measurements. In 356 oxide cells both constants were a median 2% above those of a method in VASP, whose static constant erred by about 25% against measured oxides. That one was 1.6 to 1.8 times too high for five of nine films with much La or Zr, and only 0.4 to 0.6 of the four highest measured constants, those of Nb₂O₅, SrTa₂O₆, LaLuO₃ and a bismuth borate.", "electronic_dielectric_constant": 4.53, "static_dielectric_constant": 21.7, "mean_born_charges_e": {"Hf": 4.92, "N": -3.1, "O": -2.55, "Y": 3.94}}, "notes_on_the_results": {"remarks": ["1 of the 6 melts showed Bragg peaks at first, and ended amorphous only when cooled again, faster."]}, "run_times": ["r²SCAN+rVV10 relaxation, perturbation theory with a field and Allen–Feldman sums in our DFT code (101 atoms): 855 s on 16 vCPUs (AMD EPYC)."]}